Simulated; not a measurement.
{"formula": "IrAu8", "space_group": "I4/mmm", "property": "Mössbauer parameters", "of": {"nucleus": "197Au"}, "method": {"name": "r²SCAN", "program": "dft", "known_error": "Those of linear gold(I) were 11 to 38% too small, and those of square-planar gold(III) up to 1.9 mm/s off, most of all where the measured one is near zero."}, "notes": ["Spin–orbit coupling is left out, which can move the gradients at and beside Ir and Au. In our tests it moved some heavy elements' by next to nothing, and Bi's in Bi₂Se₃ by over half."], "structure": {"cell": {"a": 8.685, "c": 4.083}, "sites": [["Ir", "2a", 0, 0, 0], ["Au", "8h", 0.336, 0.336, 0], ["Au", "8i", 0.3306, 0, 0]], "relaxed_in": "r²SCAN", "starting_structure": "a guess, made by putting other elements into a known structure and scaling its cell"}, "values": {"sites": {"Au1": {"isomer_shift_mm_per_s": null, "quadrupole_splitting_mm_per_s": 0.41, "Vzz_1e21_V_per_m2": 3.76, "asymmetry": 0.4, "Vzz_axis": "at right angles to c"}, "Au2": {"isomer_shift_mm_per_s": null, "quadrupole_splitting_mm_per_s": -0.4, "Vzz_1e21_V_per_m2": -3.75, "asymmetry": 0.08, "Vzz_axis": "at right angles to c (along its bonds to Au and Ir)"}}}, "ground_state": {"method": "r²SCAN", "program": "dft", "energy_above_hull_meV_per_atom": 162, "magnetic_order": "none"}, "notes_on_the_results": {"notes": ["The parameters are for atoms at rest. Velocities are for the γ ray of 77.3 keV. The splitting has the sign of eQVzz, for the ground level's tabulated quadrupole moment Q of +547 mb (Stone, IAEA, INDC(NDS)-0833, 2021). A site's number counts its element's sites in the structure's order.", "At Au1 the isomer shift comes out as −0.63 mm/s.", "At Au2 the isomer shift comes out as −0.73 mm/s.", "By Löwdin's projections in the DFT code, Au1's d orbitals hold 9.73 electrons, and dxy + dx²−y² − (dxz + dyz)/2 − dz² is −0.02, with z along the axis of Vzz; Au2's d orbitals hold 9.76 electrons, and dxy + dx²−y² − (dxz + dyz)/2 − dz² is +0.02, with z along the axis of Vzz. These counts move charge from anions to cations, so they compare only between sites with like neighbours, and to about 0.03 electron. A positive imbalance makes Vzz more positive, but uneven p orbitals, which aren't counted, often outweigh it.", "The isomer shift is against a source in Pt, from the density at the nucleus by a straight line that is fitted to the measured shifts of 12 sites. It misses those by nearly a fifth of their range, so the shift isn't given as a value."]}, "run_times": {"this_property": ["r²SCAN single point with electric field gradients (9 atoms, 2,560 k-points): 1.9 min on 4 vCPUs (Intel Xeon).", "r²SCAN single point with electric field gradients on a coarser k-mesh as a check (9 atoms, 1,296 k-points): 88 s on 4 vCPUs (Intel Xeon).", "r²SCAN single point (9 atoms, 648 k-points): 33 s on 4 vCPUs (Intel Xeon).", "Together these used 16 vCPU-minutes."]}}